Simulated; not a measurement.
{"formula": "BaSr3Zr4O12", "space_group": "Pm", "property": "surface energy and band edges", "of": {"face": "(0 1 0)", "terminations": ["BaSrO2, with O at 1.76 Å beneath it as cut", "O, with O at 0.14 Å and 2 Zr at 0.33 Å beneath it as cut"]}, "method": {"name": "r²SCAN on a slab, with HSE06 for the band edges that are marked so", "program": "dft", "known_error": "In our tests on ten faces, ionisation energies were on average 0.4 eV off in HSE06 and 0.8 in r²SCAN, and up to 1.1 and 1.7 too low (MgO), and seven faces' affinities 0.3 and 0.4 eV off on average, and up to 0.9 and 1.2; the surface energy is untested."}, "notes": ["The band edges are the crystal's own, and leave out the face's states in the gap, which either side may hold.", "The slab's two sides differ, so its energy and stress are their means, and any pair of numbers is in the order of the terminations.", "The slab is bare and stoichiometric. A learned potential (PET-OMat) chose its cut and starting positions, from which r²SCAN relaxed it, with its middle held. A reconstruction may have been missed.", "The remaining notes are on the crystal's structure and ground state.", "The gap in r²SCAN is typically 20 to 30% too narrow, by our tests."], "values": {"mean_surface_energy_J_per_m2": 1.16, "ionisation_energy_eV": [4.07, 5.84], "electron_affinity_eV": [-0.05, 1.71], "ionisation_energy_hse06_eV": [4.75, 6.45], "electron_affinity_hse06_eV": [-0.38, 1.32], "filled_surface_states_above_valence_top_eV": 0.77, "mean_tensile_surface_stress_averaged_over_directions_N_per_m": 1.5, "outer_atoms_move_out_from_slab_middle_A": [{"Ba": 0.0, "Sr": -0.25, "O": -0.02}, {"O": -0.01}]}, "structure": {"cell": {"a": 5.845, "b": 8.259, "c": 5.862, "beta": 90.18}, "sites": [["Ba", "1a", 0.0002, 0, 0.0014], ["Sr", "1a", 0.4896, 0, 0.4873], ["Sr", "1b", 0.4981, 0.5, 0.5337], ["Sr", "1b", 0.9905, 0.5, 0.0411], ["Zr", "2c", 0.4952, 0.2531, 0.0117], ["Zr", "2c", 0.9963, 0.2524, 0.5154], ["O", "1a", 0.5437, 0, 0.0366], ["O", "1a", 0.9279, 0, 0.5099], ["O", "1b", 0.064, 0.5, 0.5087], ["O", "1b", 0.4231, 0.5, 0.9853], ["O", "2c", 0.2226, 0.2294, 0.2386], ["O", "2c", 0.2803, 0.2126, 0.7285], ["O", "2c", 0.7212, 0.2909, 0.2878], ["O", "2c", 0.7764, 0.2862, 0.7926]], "relaxed_in": "r²SCAN", "starting_structure": "a calculated one from the Materials Project", "slab": {"atoms": 60, "thickness_A": 24.8, "surface_cell": {"a": 5.84, "b": 5.86, "gamma": 90.2}}}, "ground_state": {"method": "r²SCAN", "program": "dft", "energy_above_hull_meV_per_atom": 9, "magnetic_order": "none"}, "notes_on_the_results": {"notes": ["The slab's lowest empty level lies 0.6 eV below the crystal's conduction band. It isn't counted as a state of the face, since it is bound by under 0.7 eV, if at all, and so probably spreads into the vacuum.", "The cut breaks 8.8 Ba–O (2.68 to 2.96 Å), 8.8 Sr–O (2.57 to 3.00 Å) and 5.8 Zr–O (2.11 to 2.12 Å) bonds per nm², for the two new faces together.", "Another cut of this face gives 1.23 J/m², as the mean of its two sides."]}, "run_times": {"this_property": ["The learned potential PET-OMat, first guess at the structure, which DFT may not use (20 atoms): 9 s on 4 vCPUs (Intel Xeon).", "The learned potential PET-OMat, screening and relaxations of candidate slabs, 5 runs (at most 128 atoms): from 1.9 min (1 face) to 11 min (13 faces) on 16 vCPUs, summing to 20 min.", "r²SCAN single point, 4 runs (16 k-points, cell with vacuum): from 26 s (40 atoms) to 44 s (60 atoms) on 16 vCPUs (AMD EPYC), summing to 2.4 min.", "r²SCAN single point, 9 runs: from 15 s (20 atoms, 54 k-points) to 8.2 min (100 atoms, 9 k-points, cell with vacuum) on 4 vCPUs, summing to 19 min.", "r²SCAN relaxation in a fixed cell (40 atoms, 9 k-points, cell with vacuum, 6 steps): 68 s on 4 vCPUs (AMD EPYC 9R45).", "r²SCAN relaxation in a fixed cell, 2 runs (9 k-points, cell with vacuum): 35 s (60 atoms, 8 steps) and 46 s (40 atoms, 10 steps) on 16 vCPUs (AMD EPYC).", "r²SCAN single point with band energies, 2 runs (60 atoms, 16 k-points, bands at 38 k-points, cell with vacuum): 95 s to 1.8 min each on 16 vCPUs.", "r²SCAN single point with band energies (20 atoms, 24 k-points, bands at 1 k-point): 11 s on 4 vCPUs (AMD EPYC).", "HSE06 single point with band energies (20 atoms, 24 k-points, bands at 2 k-points): 47 s on 16 vCPUs (Intel Xeon).", "r²SCAN single point, 7 runs (cell with vacuum): from 18 s (40 atoms, 9 k-points) to 36 s (60 atoms, 12 k-points) on 16 vCPUs, summing to 3.2 min.", "r²SCAN single point (20 atoms, 60 k-points): 20 s on 4 vCPUs (AMD EPYC).", "HSE06 single point, 2 runs (40 atoms, 9 k-points, cell with vacuum): 52 to 56 s each on 16 vCPUs.", "r²SCAN relaxation in a fixed cell (60 atoms, 9 k-points, cell with vacuum, 8 steps): 53 s on 16 vCPUs (AMD EPYC).", "r²SCAN single point with band energies (20 atoms, 24 k-points, bands at 1 k-point): 10 s on 4 vCPUs (Intel Xeon 6975P-C).", "Together these used 10 vCPU-hours.", "These runs were for 10 cuts of its faces together."]}}